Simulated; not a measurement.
{"formula": "SrGa3Al9O19", "space_group": "P6_3/mmc", "property": "refractive index and optical absorption", "method": {"name": "r²SCAN by independent particles, moved to HSE06's gap, without excitons, local fields, phonons or spin–orbit coupling", "program": "dft", "known_error": "In our tests on 54 crystals with direct gaps over 1.2 eV, it missed the refractive index measured below the gap by 3% on average, while Abbe numbers were about a quarter too high, and absorption near the edge was often only half the measured."}, "notes": ["The remaining notes are on the crystal's structure and ground state.", "The gap in r²SCAN is typically 20 to 30% too narrow, by our tests."], "structure": {"cell": {"a": 5.617, "c": 22.149}, "sites": [["Sr", "2c", "1/3", "2/3", 0.25], ["Ga", "2b", 0, 0, 0.25], ["Ga", "4f", "1/3", "2/3", 0.528], ["Al", "2a", 0, 0, 0], ["Al", "4f", "1/3", "2/3", 0.6901], ["Al", "12k", 0.1682, 0.3364, 0.1093], ["O", "4e", 0, 0, 0.1485], ["O", "4f", "1/3", "2/3", 0.0571], ["O", "6h", 0.8137, 0.6274, 0.25], ["O", "12k", 0.1509, 0.3018, 0.5527], ["O", "12k", 0.4978, 0.9956, 0.1483]], "relaxed_in": "r²SCAN", "starting_structure": "a guess, made by putting other elements into another crystal's structure, and relaxing or resizing it with learned potentials"}, "values": {"refractive_index_at_long_wavelengths": 1.75, "electronic_permittivity": 3.08, "refractive_index_at_589_nm": 1.77, "refractive_index_at_589_nm_by_polarisation": {"across c": 1.77, "along c": 1.76}, "birefringence_at_long_wavelengths": 0.012, "birefringence_at_589_nm": 0.012, "abbe_number": 68, "onset_of_direct_absorption_at_1_per_μm_eV": 5.79, "onset_above_band_gap_eV": 0.47, "onset_of_direct_absorption_at_10_per_μm_eV": 7.01, "direct_absorption_at_589_nm_per_μm": 0, "efficiency_of_an_ideal_solar_cell_0.5_μm_thick_by_direct_absorption_percent": 0.0}, "ground_state": {"method": "r²SCAN", "program": "dft", "energy_above_hull_meV_per_atom": 0, "magnetic_order": "none"}, "notes_on_the_results": {"notes": ["Every transition is moved up by 1.15 eV, which makes the least direct gap 5.32 eV, as in HSE06. That is also its band gap.", "The transition across r²SCAN's least direct gap, at Γ, is forbidden or nearly so: its Kane energy 2|p|²/m is under 0.01 eV. The first transition at that point whose mean Kane energy is 1 eV or more lies 0.45 eV higher.", "Direct absorption that is under 1 per μm, but can still matter in a thick piece, begins at the least direct gap of 5.32 eV.", "Some polarisation reaches 1 per μm at 5.77 eV, and at 5.90 eV all of them do, a spread of 0.13 eV. By axis, it is first reached at 5.90 eV across c and 5.77 eV along c.", "Up to 12 eV, the mean ε₂, smoothed by 0.1 eV, has peaks of 1.5 at 8.9 eV and 2.5 at 10.2 eV.", "The onsets share the error of HSE06's gap. In our tests on crystals other than halides to which it gave 4 to 6 eV, HSE06 missed 14 measured band gaps by 0.4 eV on average, nearly always too narrow, and 28 edges of absorption by as much, either way.", "The remaining notes are on the crystal's structure and ground state.", "The crystal's relaxation began in space group P6_3mc with 64 atoms in the primitive cell, and ended within 0.03 Å of the higher symmetry of space group P6_3/mmc."]}, "run_times": {"this_property": ["HSE06 single point with band energies (64 atoms, 16 k-points, bands at 4 k-points): 72 s on 32 vCPUs (AMD EPYC).", "r²SCAN single point with independent-particle optics (64 atoms, 50 k-points, 350 bands, k·p interpolation between the k-points): 73 s on 16 vCPUs (AMD EPYC).", "r²SCAN single point with independent-particle optics (64 atoms, 50 k-points, 1 k-point for the optics, 105 empty bands): 39 s on 16 vCPUs (AMD EPYC).", "Together these used 68 vCPU-minutes."]}}